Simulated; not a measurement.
{"formula": "C13H13N3O3", "space_group": "P2_1", "property": "Bader charges", "method": {"name": "r²SCAN+rVV10, with Bader's analysis of the density", "program": "our DFT code", "known_error": "In our tests on over 100 crystals, our DFT code's and VASP's mean charges of an element differed by 0.01 e in the median, and by about 0.3 e at most, in perchlorates, where our DFT code's match a calculation with all the electrons."}, "notes": ["Sites are numbered by element in the order of the structure's list, and are given only where an element's atoms differ by 0.05 e or more.", "A Bader charge is not an oxidation state: in a salt it's usually smaller, and in an alloy it also counts how the atoms share the space.", "Our own script averages the atoms' charges, and gives any maximum of the density on a bond between two like atoms of a non-metal or metalloid to those atoms.", "The remaining notes are on the crystal's structure and ground state.", "In a crystal of molecules, the gap in r²SCAN+rVV10 was typically 35 to 45% narrower than by G₀W₀ in our tests."], "structure": {"cell": {"a": 5.981, "b": 3.766, "c": 25.481, "beta": 91.27}, "sites": [["C", "2a", 0.0277, 0.0536, 0.4097], ["C", "2a", 0.0747, 0.3278, 0.8327], ["C", "2a", 0.0852, 0.8901, 0.363], ["C", "2a", 0.1316, 0.5, 0.7867], ["C", "2a", 0.1654, 0.1194, 0.9224], ["C", "2a", 0.1853, 0.0887, 0.4504], ["C", "2a", 0.2351, 0.2914, 0.8726], ["C", "2a", 0.302, 0.7622, 0.3568], ["C", "2a", 0.3646, 0.5864, 0.307], ["C", "2a", 0.4016, 0.9623, 0.4441], ["C", "2a", 0.4506, 0.4188, 0.8642], ["C", "2a", 0.4594, 0.7986, 0.3976], ["C", "2a", 0.4934, 0.5832, 0.8167], ["H", "2a", 0.0375, 0.3573, 0.6686], ["H", "2a", 0.009, 0.5388, 0.7554], ["H", "2a", 0.0918, 0.7225, 0.1626], ["H", "2a", 0.1396, 0.6586, 0.5859], ["H", "2a", 0.1397, 0.2188, 0.4866], ["H", "2a", 0.1729, 0.7514, 0.003], ["H", "2a", 0.1762, 0.1301, 0.0347], ["H", "2a", 0.396, 0.8413, 0.7271], ["H", "2a", 0.3429, 0.1888, 0.1922], ["H", "2a", 0.3735, 0.197, 0.6076], ["H", "2a", 0.4144, 0.8893, 0.1071], ["H", "2a", 0.4611, 0.2729, 0.9631], ["H", "2a", 0.5256, 0.9944, 0.4754], ["O", "2a", 0.0166, 0.4635, 0.0745], ["O", "2a", 0.2354, 0.5505, 0.2694], ["O", "2a", 0.4263, 0.9726, 0.6926], ["N", "2a", 0.2687, -0.0314, 0.0111], ["N", "2a", 0.3087, 0.1452, 0.9636], ["N", "2a", 0.3368, 0.6266, 0.7792]], "relaxed_in": "r²SCAN+rVV10", "starting_structure": "a measured one from the Crystallography Open Database"}, "values": {"mean_charges_e": {"C": 0.31, "H": 0.21, "O": -1.25, "N": -1.01}, "charges_of_unlike_sites_e": {"C1": -0.03, "C2": 0.0, "C3": -0.03, "C4": 0.57, "C5": 1.5, "C6": -0.05, "C7": -0.03, "C8": -0.01, "C9": 1.66, "C10": -0.04, "C11": -0.04, "C12": -0.02, "C13": 0.56, "H1": 0.09, "H2": 0.14, "H3": 0.1, "H4": 0.05, "H5": 0.04, "H6": 0.41, "H7": 0.46, "H8": 0.64, "H9": 0.11, "H10": 0.08, "H11": 0.07, "H12": 0.51, "H13": 0.04, "N1": -0.76, "N2": -0.96, "N3": -1.32}, "mean_basin_volumes_Å3": {"C": 9.7, "H": 5.1, "O": 17.6, "N": 13.5}}, "ground_state": {"method": "r²SCAN+rVV10", "program": "our DFT code", "energy_above_hull_meV_per_atom": 210, "magnetic_order": "none"}, "notes_on_the_results": {"notes": ["The remaining notes are on the crystal's structure and ground state.", "Its volume ends 7% smaller than in the measured structure from which it began. The calculation leaves out thermal and zero-point expansion."]}, "run_times": {"this_property": ["Our DFT code, r²SCAN+rVV10 single point with Bader charges (64 atoms, 70 k-points): 66 s on 16 vCPUs (Intel Xeon)."]}}